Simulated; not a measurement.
{"formula": "NbV5Cr6", "space_group": "Immm", "property": "plasma frequency and Fermi velocity", "method": {"name": "r²SCAN", "program": "The DFT code and BoltzTraP2 26.3.1", "known_error": "In our tests on 28 metals, its plasma frequencies missed the measured ones by 13% in the median and were mostly too high, most of all in the magnets Fe and FeSn, at 1.7 and 2.6 times the measured."}, "notes": ["BoltzTraP2 interpolated the bands from 4232 irreducible k-points. The sums over the Fermi surface are at 300 K, without spin–orbit coupling. The plasma frequency is Drude's, unscreened. All electrons are taken to have one mean free path λ, which isn't calculated. Correlations that make electrons heavier are left out.", "These are the figures of the magnetic order that is given, and can change much with that order.", "The remaining notes are on the crystal's structure and ground state.", "r²SCAN puts the magnetic metals Cr, Fe and Co too low in energy beside many of their compounds, so one that has been made can seem unstable, most of all where that element is among its competing phases.", "r²SCAN can give a metal moments that are too large, or that the real one lacks, and can choose the wrong order."], "structure": {"cell": {"a": 4.208, "b": 5.968, "c": 12.647}, "sites": [["Nb", "2a", 0, 0, 0], ["V", "2d", 0.5, 0, 0.5], ["V", "4i", 0, 0, 0.333], ["V", "4j", 0.5, 0, 0.1688], ["Cr", "4h", 0, 0.242, 0.5], ["Cr", "8l", 0, 0.2538, 0.1696]], "relaxed_in": "r²SCAN", "starting_structure": "a calculated one from the Alexandria database"}, "values": {"plasma_frequency_eV": 5.17, "rms_fermi_velocity_1e5_m_per_s": 3.74, "resistivity_times_mean_free_path_1e-16_ohm_m2": 7.71, "lowest_plasma_frequency_eV": 4.62, "highest_plasma_frequency_eV": 5.76, "resistivity_times_mean_free_path_along_best_axis_1e-16_ohm_m2": 6.11, "resistivity_times_mean_free_path_along_worst_axis_1e-16_ohm_m2": 9.69, "spin_polarisation_of_current_percent": -19}, "ground_state": {"method": "r²SCAN", "program": "dft", "energy_above_hull_meV_per_atom": 80, "magnetic_order": "ferrimagnetic"}, "notes_on_the_results": {"notes": ["The plasma frequency is 5.76 eV along b, 5.07 along c and 4.62 along a, with a root mean square of 5.17.", "The resistivity times λ is 6.11 × 10⁻¹⁶ Ω m² along b, 8.19 along c and 9.69 along a, with a harmonic mean of 7.71.", "The mean plasma frequency is 3.29 eV for the majority spin and 3.99 eV for the minority spin, which add in squares. In these sums the two spins have 0.14 and 0.83 states per eV and atom, with root-mean-square velocities of 6.29 and 3.11 × 10⁵ m/s. With one relaxation time, the current's spin polarisation is 19%, in favour of the minority spin."]}, "run_times": {"this_property": ["r²SCAN single point with band energies, 19 runs (12 atoms, 540 k-points, spin-polarised): from 20 s (bands at 289 k-points) to 98 s (bands at 529 k-points) on 16 vCPUs, summing to 16 min.", "BoltzTraP2, band interpolation and Boltzmann transport, 4 runs (12 atoms): from 7 s (22 bands, 93 irreducible k-points) to 20 s (23 bands, 1,513 irreducible k-points) on 4 vCPUs (AMD EPYC), summing to 47 s.", "BoltzTraP2, band interpolation and Boltzmann transport (12 atoms, 23 bands, 4,232 irreducible k-points): 70 s on 32 vCPUs (AMD EPYC).", "Together these used 4.9 vCPU-hours."]}}